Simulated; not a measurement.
{"material": "amorphous Si₀.₆Al₀.₄O₁.₈ on Ge", "family": "amorphous oxides melted in DFT on cubic channels", "design": {"channel": "Ge", "host": "Si", "guest": "Al", "share": 0.4, "nitrogen": 0}, "what": "band alignment of amorphous Si₀.₆Al₀.₄O₁.₈ and Ge(001), as the mean of 4 stacks", "method": "A stack is periodic, with two abrupt interfaces on Ge(001), and has no native oxide, interlayer, hydrogen or fixed charge. The insulator has just enough extra anions to take the electrons of the faces' cut bonds. The insulator was first melted and quenched between the faces by the learned potential PET-MAD. It was melted again by Langevin dynamics in r²SCAN (420 eV, Γ point, steps of 3 fs, every mass set to 25 u), for 3.6 ps at 4500 K, and cooled over 8.1 ps. The channel was held as the potential had left it, and its outer three planes were freed below 1100 K. Then r²SCAN relaxed it for up to about eight steps at one k-point, with the channel's inner planes held, and lined up the two sides by the potentials at their atoms. The insulator's edges are medians over 6 cells of the glass alone, which PET-MAD quenched and r²SCAN relaxed. They are from PBE0 with 1/ε∞ of exact exchange, in one snapshot of PET-MAD's zero-point and 300 K vibrations. The channel's edges are HSE06's at r²SCAN's lattice, with the valence edge raised as spin–orbit coupling raises r²SCAN's. The code is our DFT code, but for the channel's lattice and spin–orbit shift and the glass's ε∞, which are VASP's. The optical permittivity is from r²SCAN in VASP.", "check_against_measurements": {"summary": "This method failed its check, on eight pairs whose measured values were already known, all by internal photoemission in one group. The insulator's conduction edge over the channel's valence edge was 0.46 eV off about its mean miss (root mean square), where 0.35 was asked. The same stacks gave about 0.6 without the DFT melt, and one value for every pair would give 0.22. The edge lay 0.4 eV too low on silicon, on average, with ZrO₂'s 0.9 eV too low, and 0.4 eV too high on Ge and GaAs. Barriers for holes weren't scored. The channel's gap, which the barrier for electrons subtracts, is unchecked, as are the density, the permittivity and the bonds.", "properties": {}}, "caveats": ["The channel's faces keep much of the shape that the potential gave them. In trials, about three quarters of silicon's bonds to the insulator outlasted the DFT melt, and a third of Ge's and GaAs's. A silica-rich glass may melt only in part, as half or more of a silica layer's bonds outlasted it too.", "A stack has a gap if r²SCAN gives it over 0.3 eV at its one k-point. The others are averaged in, and the mean is unsound if they are the majority.", "By our own rule, a cell is partly crystallised if its cations' strongest Bragg peak is over half a perfect crystal's. Glassy ones have 0.15 to 0.4 of it, and some lie between.", "The hybrid's gaps of these glasses can miss those of real films by about 2 eV either way. Silica's is 9.9 eV against a measured 8.9 (Afanas'ev and Stesmans, 2000)."], "percent_of_stacks_with_a_gap": 75.0, "channel_gap_ev": 0.618, "values": {"electron_barrier_ev": 4.176, "hole_barrier_ev": 3.915, "insulator_gap_ev": 8.709, "density_g_cm3": 2.327, "optical_permittivity": 2.228}, "standard_errors_of_sampling": {"electron_barrier_ev": 0.507, "hole_barrier_ev": 0.51, "insulator_gap_ev": 0.133, "density_g_cm3": 0.031, "optical_permittivity": 0.021}, "standard_deviation_between_stacks_ev": 1.008, "with_the_glass_edges_from": {"r2scan": {"electron_barrier_ev": 3.043, "hole_barrier_ev": 1.39}, "hse06": {"electron_barrier_ev": 3.28, "hole_barrier_ev": 2.267}, "dielectric_dependent_pbe0_at_rest": {"electron_barrier_ev": 4.284, "hole_barrier_ev": 4.099}}, "partly_crystallised_but_counted_with_the_rest": {"stacks": "0 of 4", "cells_of_the_glass": "0 of 6"}, "without_the_dft_melt": {"electron_barrier_ev": 4.675, "hole_barrier_ev": 3.416}, "definitions": "The barrier for holes is the channel's valence edge less the insulator's, and that for electrons is the insulator's conduction edge less the channel's. By our own rule, the glass's valence edge passes over one filled level for every 20 anions, which in oxides usually puts it 0.2 to 0.7 eV under the highest, and with nitrogen can put it further. Its conduction edge passes over up to as many empty levels that are spread over fewer than ten atoms.", "run_times": ["r²SCAN and HSE06 on the channel's crystal in our DFT code (8 atoms): 44 s on 16 vCPUs (Intel Xeon).", "melt, quench and vibrations of the glass with PET-MAD, 6 runs (112 atoms): 2,626 to 3,510 s each on 4 vCPUs (AMD EPYC).", "r²SCAN relaxation of the glass in our DFT code, 6 runs (112 atoms): 91 to 248 s each on 16 vCPUs (AMD EPYC, Intel Xeon).", "levels of the glass in our DFT code, once with HSE06 and twice with dielectric-dependent PBE0, 6 runs (112 atoms): 170 to 353 s each on 16 vCPUs (AMD EPYC, Intel Xeon).", "melt and quench of the insulator on the channel with PET-MAD, 4 runs (244 atoms): 674 to 1,560 s each on 16 vCPUs (AMD EPYC, Intel Xeon).", "r²SCAN dynamics of the stack in our DFT code, 156 runs (244 atoms): 673 to 4,149 s each on 16 vCPUs (AMD EPYC, Intel Xeon).", "r²SCAN relaxation of the stack in our DFT code, 8 runs (244 atoms): 205 to 465 s each on 16 vCPUs (AMD EPYC, Intel Xeon)."]}